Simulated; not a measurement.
{"formula": "MnSi", "space_group": "P2_13", "property": "dilute substitutional solute", "of": {"solute": "Cu"}, "method": {"name": "r²SCAN supercell, relaxed in a fixed cell and corrected for its strain", "program": "dft", "known_error": "In pure non-magnetic metals, plain r²SCAN missed 22 measured heats of solution by 0.13 eV on average and up to 0.5, 32 changes of volume by 0.6 Å³ and up to 3.8, with transition metals' the worst, and 18 bindings with a vacancy by 0.07 eV and up to 0.2, and all three heats at saturation were 0.3 to 0.7 eV too high; no compound was checked; no magnet was checked in this functional."}, "notes": ["One atom of Cu took the place of one of Mn or Si in a ferromagnetic supercell of 72 atoms that repeats every 10.2 Å, and the atoms were relaxed in the fixed cell. Each of two unlike sites was calculated.", "The remaining notes are on the crystal's structure and ground state.", "r²SCAN can give a metal moments that are too large, or that the real one lacks, and can choose the wrong order."], "structure": {"cell": {"a": 4.557}, "sites": [["Mn", "4a", 0.1109, 0.1109, 0.1109], ["Si", "4a", 0.4047, 0.4047, 0.4047]], "relaxed_in": "r²SCAN", "starting_structure": "a measured one from the Crystallography Open Database"}, "values": {"replaces": "Mn", "heat_of_solution_from_its_element_eV": 0.55, "chemical_potential_of_the_replaced_atom_for_that_heat_from_its_element_eV": -0.6, "heat_of_solution_at_saturation_eV": 0.64, "change_of_volume_Å3_per_solute_atom": -1.5}, "ground_state": {"method": "r²SCAN", "program": "dft", "energy_above_hull_meV_per_atom": 0, "magnetic_order": "ferromagnetic"}, "notes_on_the_results": {"notes": ["Its heat of solution on Mn is 0.55 eV, counted from fcc Cu (space group Fm-3m). That is for the growth of the host that favours the solute most, with a chemical potential, counted from the element at 0 K, of −0.60 eV for Mn, in equilibrium with solid Mn₄Si₇ from our own calculations. The heat would be 1.39 eV on Si, in the growth that favours each. So those differences needn't be site preferences. The Cu prefers the site of Mn to that of Si by 0.91 eV where the host is grown poorest in Mn, and the site of Mn to that of Si by 0.75 eV where it is poorest in Si. At saturation the heat on Mn is 0.64 eV, with chemical potentials, counted from the elements at 0 K, of −0.09 eV for Cu and −0.60 eV for Mn, in equilibrium with solid Mn₄Si₇ from our own calculations and solid Cu₄Si from our own calculations. That heat depends on how stable solid Mn₄Si₇ and solid Cu₄Si really are, for which only a predicted structure was used. The higher the heat at saturation, the less dissolves.", "With the Cu on Mn, relaxing moves the nearest atoms: 7 Si by between 0.04 Å inwards and 0.08 Å outwards. The Cu ends 0.10 Å off the site, and as nearest neighbours has 7 Si at 2.38 to 2.54 Å and 6 Mn at 2.75 to 2.83 Å. By the cell's stress and the host's bulk modulus, each atom of Cu would shrink the crystal by 1.5 Å³, or 13% of a mean atom's volume. The Cu has next to no moment. It changes the crystal's net moment by −3.66 μB.", "On Si the Cu would change the volume by +4.9 Å³, has a moment of 0.13 μB along the host's, and has 7 Mn at 2.42 to 2.57 Å and 6 Si at 2.73 to 2.76 Å.", "No site between the atoms was calculated. Each cell was relaxed again after the Cu had been pushed 0.3 Å off its place, so that no symmetry could hold it. That gained no more than 0.02 eV. A lower form may still have been missed. Zero-point motion and the entropy of vibrations are left out."]}, "run_times": {"this_property": ["Choice of a supercell: 3 s on 16 vCPUs (AMD EPYC).", "r²SCAN single point, 3 runs (8 atoms, 1,458 k-points, spin-polarised): 27 to 28 s each on 4 vCPUs (AMD EPYC), summing to 83 s.", "r²SCAN single point, 4 runs (72 atoms, 3×3×3 k-mesh, spin-polarised): 2.4 to 3.2 min each on 16 vCPUs (AMD EPYC), summing to 11 min.", "r²SCAN single point, 2 runs (72 atoms, 162 k-points, spin-polarised): 8.4 to 9.4 min each on 32 vCPUs (AMD EPYC).", "r²SCAN relaxation in a fixed cell, 6 runs (72 atoms, 3×3×3 k-mesh, spin-polarised): from 2.7 min (4 steps) to 5.2 min (5 steps) on 16 vCPUs (AMD EPYC), summing to 24 min.", "Together these used 19 vCPU-hours.", "Its runs, timed or not, include those on the perfect crystal, but not any shared ones behind its elements' energies and its competing phases."]}}